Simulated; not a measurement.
{"formula": "RbPb2YCl8", "space_group": "P2/m", "property": "spin–orbit splittings at the band edges", "method": {"name": "r²SCAN with spin–orbit coupling", "program": "dft", "known_error": "In our tests on 11 semiconductors with no atom heavier than tellurium, r²SCAN's split-off energies were typically 5% under the measured ones (in Carrier and Wei, arXiv:cond-mat/0403409), while its gaps are usually too narrow, and its spin splittings have had only one test against measurement (Sakano et al., arXiv:1205.3005)."}, "notes": ["The bands, and so the gap, were made self-consistent with spin–orbit coupling, with no atom moved.", "The crystal has an inversion, which with time reversal keeps every level twofold, so no band's spins are split.", "Coordinates of k are in the reciprocal axes of the conventional cell.", "The remaining notes are on the crystal's structure and ground state.", "The gap of a halide in r²SCAN+rVV10 is typically 25 to 35% too narrow, by our tests.", "With spin–orbit coupling a gap in r²SCAN+rVV10 is usually too narrow, so it needn't be nearer the real one than the gap without."], "structure": {"cell": {"a": 6.482, "b": 8.889, "c": 6.628, "beta": 90.58}, "sites": [["Rb", "1a", 0, 0, 0], ["Pb", "2l", 0.5, 0.2502, 0.5], ["Y", "1b", 0, 0.5, 0], ["Cl", "2m", 0.2585, 0, 0.6047], ["Cl", "2n", 0.229, 0.5, 0.6669], ["Cl", "4o", 0.2475, 0.2892, 0.1425]], "relaxed_in": "r²SCAN+rVV10", "starting_structure": "a calculated one from the Alexandria database"}, "values": {"r²SCAN_gap_without_the_coupling_eV": 3.83, "r²SCAN_gap_with_the_coupling_eV": 3.26, "valence_top_at": "zone-boundary point k = (0.5, 0, 0)", "conduction_bottom_at": "zone-boundary point k = (0.5, 0, 0)", "valence_spin_splitting_meV": 0, "valence_spin_splitting_coefficient_α_eV_Å": 0, "conduction_spin_splitting_meV": 0, "conduction_spin_splitting_coefficient_α_eV_Å": 0}, "ground_state": {"method": "r²SCAN+rVV10", "program": "dft", "energy_above_hull_meV_per_atom": 81, "magnetic_order": "none"}, "notes_on_the_results": {"notes": ["Without the coupling, neither edge is a threefold level that lies clear of the other bands, so no split-off energy is given."]}, "run_times": {"this_property": ["r²SCAN single point, 2 runs (12 atoms): 15 s (24 k-points) and 24 s (96 k-points) on 4 vCPUs (Intel Xeon).", "r²SCAN single point with band energies (12 atoms, 24 k-points, bands at 88 k-points): 17 s on 16 vCPUs (Intel Xeon).", "r²SCAN single point with band energies, 2 runs (12 atoms, 24 k-points): 20 s (bands at 17 k-points) and 20 s (bands at 20 k-points) on 4 vCPUs (Intel Xeon).", "r²SCAN+SOC single point with band energies (12 atoms, 24 k-points, with a search for the band edges over many further k-points): 16 s on 16 vCPUs (Intel Xeon).", "Together these used 14 vCPU-minutes."]}}